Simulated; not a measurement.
{"material": "amorphous Hf₀.₆Sc₀.₄O₁.₁N₀.₄₇ on GaN", "family": "amorphous insulators on GaN and silicon carbide", "design": {"channel": "GaN", "host": "Hf", "guest": "Sc", "share": 0.4, "nitrogen": 0.3}, "what": "one cell of amorphous Hf₀.₆Sc₀.₄O₁.₁N₀.₄₇", "formula": "Hf24Sc16N18O45", "method": "Quenched from the melt with the learned potential PET-MAD, which also gave the vibrations, and relaxed with its cell in r²SCAN (our DFT code). The gap with vibrations is from one snapshot, so its difference from the gap at rest is noisy. A gap is at Γ. It passes over one filled level for every 20 anions, and up to as many empty ones that are spread over fewer than ten atoms. The optical permittivity is from r²SCAN in VASP.", "check_against_measurements": {"summary": "Barriers for holes were compared with 18 photoemission values from three groups, mostly of simple oxides on GaN. A change of insulator within one group's values was 0.63 eV off, against 1.03 eV for predicting no change, but among the metal oxides alone it was hardly better than predicting no change. Barriers for electrons failed the same check (1.6 eV off, no better than no change), and oxynitrides, the interface's own dipole and the other properties are unchecked.", "properties": {"barrier for holes": {"bar": "missed, with an error in a change of 0.63 eV, where 0.5 was allowed and predicting no change gives 1.03", "least_change_taken_as_resolved": "0.65 eV"}}, "failed": {"barrier for electrons": "an error in a change of 1.63 eV, against a bar of 0.50 and 1.60 for predicting no change"}}, "known_limit": "Against 12 measured cases on GaN and SiC, ten of this method's conduction edges were within about 0.8 eV, as often high as low. MgO's was about 3 eV too low, and that of an oxide of Al and Ti 1.5 eV too high. So a change in the barrier for electrons between insulators was no better than predicting none.", "caveats": ["By our own rule, a cell is partly crystallised if its cations' strongest Bragg peak is over half a perfect crystal's. Glassy ones have 0.15 to 0.4 of it, and some lie between.", "The hybrid's gaps of these glasses can miss those of real films by about 2 eV either way. Silica's is 9.9 eV against a measured 8.9 (Afanas'ev and Stesmans, 2000), and MgO's barriers on GaN are 2.3 eV for holes and 0.1 for electrons, against a measured 1.2 and 2.8 (Supardan and colleagues, 2019)."], "quench_ps": 13.8, "partly_crystallised": true, "density_g_cm3": 7.791, "optical_permittivity_zz": 5.269, "gap_ev": {"r2scan": 3.119, "hse06": 3.98, "dielectric_dependent_pbe0": 4.238, "dielectric_dependent_pbe0_with_vibrations": 4.114}, "cations": {"Hf": {"anions_around": 5.917, "median_bond_angstrom": 2.117}, "Sc": {"anions_around": 6.375, "median_bond_angstrom": 2.159}}, "largest_force_left_ev_angstrom": 0.05, "structure_from_learned_potential": {"lattice_angstrom": [[10.837, 0.0, 0.0], [0.0, 10.837, 0.0], [0.0, 0.0, 10.837]], "sites_fractional": [["O", 0.4765, 0.0831, 0.0723], ["Hf", 0.0912, 0.0836, 0.0468], ["Hf", 0.4567, 0.3438, 0.4958], ["Hf", 0.8859, 0.8387, 0.9541], ["O", 0.4008, 0.7568, 0.4534], ["O", 0.3814, 0.6837, 0.7119], ["O", 0.3767, 0.251, 0.3352], ["Hf", 0.9663, 0.0037, 0.4775], ["Hf", 0.964, 0.5696, 0.1788], ["Sc", 0.2592, 0.3496, 0.1948], ["O", 0.8737, 0.7185, 0.8017], ["N", 0.7085, 0.1569, 0.1427], ["Hf", 0.3891, 0.2132, 0.9437], ["Sc", 0.0893, 0.353, 0.9354], ["O", 0.2271, 0.2202, 0.0536], ["O", 0.184, 0.6551, 0.5016], ["O", 0.8381, 0.9103, 0.3655], ["O", 0.8323, 0.7437, 0.5472], ["Hf", 0.7255, 0.7696, 0.3951], ["O", 0.322, 0.7565, 0.1836], ["Sc", 0.3977, 0.9189, 0.1185], ["Hf", 0.0498, 0.6261, 0.7669], ["O", 0.9813, 0.2368, 0.0472], ["O", 0.6269, 0.6366, 0.954], ["N", 0.9741, 0.4786, 0.8609], ["Sc", 0.7202, 0.211, 0.4819], ["O", 0.6306, 0.6796, 0.7017], ["Sc", 0.5343, 0.1929, 0.2312], ["O", 0.521, 0.8958, 0.7546], ["Hf", 0.508, 0.7349, 0.851], ["N", 0.0128, 0.9799, 0.9053], ["O", 0.6379, 0.6015, 0.4563], ["Sc", 0.1751, 0.893, 0.8581], ["N", 0.3198, 0.986, 0.2894], ["O", 0.5333, 0.853, 0.0035], ["N", 0.2918, 0.0778, 0.8], ["N", 0.3592, 0.9984, 0.5382], ["Hf", 0.2582, 0.1237, 0.4078], ["O", 0.229, 0.9429, 0.043], ["O", 0.3514, 0.5168, 0.1747], ["N", 0.8429, 0.6414, 0.3141], ["Sc", 0.4294, 0.6417, 0.2906], ["Hf", 0.8803, 0.091, 0.7876], ["O", 0.8613, 0.3968, 0.2164], ["Sc", 0.7191, 0.4804, 0.3242], ["O", 0.763, 0.1886, 0.9028], ["Hf", 0.1801, 0.1975, 0.6951], ["O", 0.5945, 0.0776, 0.3662], ["O", 0.7519, 0.4464, 0.7423], ["Hf", 0.6531, 0.029, 0.9867], ["O", 0.8087, 0.3949, 0.4761], ["N", 0.3875, 0.597, 0.9392], ["Sc", 0.2323, 0.6307, 0.0654], ["N", 0.4932, 0.4526, 0.6496], ["O", 0.5709, 0.8062, 0.2766], ["N", 0.0235, 0.2244, 0.7894], ["O", 0.1322, 0.7194, 0.9206], ["N", 0.879, 0.1509, 0.3892], ["N", 0.7604, 0.9422, 0.8494], ["Hf", 0.9782, 0.3268, 0.3799], ["N", 0.0211, 0.0014, 0.1964], ["N", 0.056, 0.5011, 0.3576], ["O", 0.0524, 0.3249, 0.5528], ["O", 0.1377, 0.8142, 0.6952], ["O", 0.6958, 0.4231, 0.0076], ["Hf", 0.3605, 0.4854, 0.7858], ["Hf", 0.2351, 0.8266, 0.5424], ["Hf", 0.1553, 0.872, 0.2412], ["Sc", 0.1749, 0.4718, 0.5214], ["N", 0.8553, 0.6654, 0.0519], ["O", 0.3884, 0.5117, 0.4356], ["Hf", 0.8336, 0.032, 0.2284], ["Sc", 0.6793, 0.7323, 0.1112], ["O", 0.5895, 0.5698, 0.1989], ["Hf", 0.4506, 0.0499, 0.6985], ["O", 0.8768, 0.9805, 0.6323], ["Hf", 0.485, 0.9332, 0.4095], ["O", 0.4443, 0.3161, 0.105], ["O", 0.7906, 0.2166, 0.6628], ["Hf", 0.4884, 0.6278, 0.5733], ["Sc", 0.9262, 0.367, 0.6914], ["O", 0.2609, 0.3251, 0.8353], ["Hf", 0.5107, 0.4863, 0.0434], ["N", 0.7668, 0.9096, 0.0957], ["O", 0.603, 0.3283, 0.3686], ["O", 0.5493, 0.2037, 0.6036], ["O", 0.6234, 0.8731, 0.5246], ["O", 0.1378, 0.2434, 0.3122], ["O", 0.4883, 0.3686, 0.883], ["Sc", 0.7985, 0.5587, 0.9015], ["O", 0.2898, 0.2816, 0.558], ["O", 0.0893, 0.7089, 0.1839], ["O", 0.5392, 0.14, 0.8465], ["Hf", 0.998, 0.6633, 0.4488], ["Sc", 0.6311, 0.2986, 0.7596], ["Hf", 0.8042, 0.2889, 0.0606], ["N", 0.0909, 0.8589, 0.4214], ["N", 0.9681, 0.5585, 0.6043], ["O", 0.1257, 0.4684, 0.0893], ["Sc", 0.7368, 0.8449, 0.6833], ["O", 0.1954, 0.5148, 0.7076], ["O", 0.122, 0.087, 0.5451], ["Sc", 0.7734, 0.5649, 0.6001]]}, "structure_after_r2scan": {"lattice_angstrom": [[10.763, 0.046, -0.025], [0.046, 10.804, 0.016], [-0.025, 0.016, 10.951]], "sites_fractional": [["O", 0.4787, 0.0849, 0.073], ["Hf", 0.094, 0.0831, 0.0474], ["Hf", 0.4546, 0.3442, 0.4931], ["Hf", 0.891, 0.8364, 0.9525], ["O", 0.3989, 0.7577, 0.4531], ["O", 0.3824, 0.685, 0.7126], ["O", 0.3751, 0.2527, 0.3334], ["Hf", 0.963, 0.0022, 0.4817], ["Hf", 0.9659, 0.567, 0.1797], ["Sc", 0.2581, 0.3504, 0.1925], ["O", 0.8722, 0.717, 0.8008], ["N", 0.7109, 0.1548, 0.1441], ["Hf", 0.3917, 0.2137, 0.9439], ["Sc", 0.09, 0.3505, 0.932], ["O", 0.2286, 0.2207, 0.0511], ["O", 0.1829, 0.6557, 0.5057], ["O", 0.8374, 0.9101, 0.3658], ["O", 0.8336, 0.7438, 0.5455], ["Hf", 0.7234, 0.7704, 0.3967], ["O", 0.3217, 0.7575, 0.1833], ["Sc", 0.3996, 0.9198, 0.119], ["Hf", 0.0486, 0.6265, 0.7663], ["O", 0.9822, 0.2367, 0.0448], ["O", 0.628, 0.6391, 0.9582], ["N", 0.9751, 0.4779, 0.8577], ["Sc", 0.7192, 0.2114, 0.4826], ["O", 0.6315, 0.6773, 0.7028], ["Sc", 0.5356, 0.1939, 0.2309], ["O", 0.5257, 0.895, 0.7516], ["Hf", 0.51, 0.7362, 0.8526], ["N", 0.0139, 0.9824, 0.9064], ["O", 0.6392, 0.6019, 0.4587], ["Sc", 0.1769, 0.895, 0.8581], ["N", 0.3203, 0.9876, 0.2895], ["O", 0.531, 0.8583, 0.9983], ["N", 0.2916, 0.0734, 0.7977], ["N", 0.3589, 0.0013, 0.5371], ["Hf", 0.2556, 0.1265, 0.4058], ["O", 0.2316, 0.9427, 0.0413], ["O", 0.3501, 0.5183, 0.175], ["N", 0.8382, 0.644, 0.3078], ["Sc", 0.429, 0.6413, 0.2913], ["Hf", 0.8784, 0.0908, 0.7897], ["O", 0.8616, 0.3946, 0.2197], ["Sc", 0.7186, 0.4805, 0.3258], ["O", 0.7639, 0.1864, 0.9065], ["Hf", 0.1807, 0.1958, 0.6928], ["O", 0.5932, 0.0783, 0.3665], ["O", 0.7507, 0.4472, 0.7426], ["Hf", 0.6549, 0.0272, 0.9875], ["O", 0.808, 0.3954, 0.479], ["N", 0.3866, 0.5991, 0.9399], ["Sc", 0.2309, 0.6325, 0.0654], ["N", 0.4907, 0.4511, 0.6494], ["O", 0.5703, 0.8067, 0.2769], ["N", 0.0245, 0.2235, 0.7872], ["O", 0.1233, 0.7234, 0.9224], ["N", 0.8781, 0.15, 0.3916], ["N", 0.7619, 0.9402, 0.8503], ["Hf", 0.9771, 0.3252, 0.3799], ["N", 0.0242, 0.0013, 0.1953], ["N", 0.0565, 0.5003, 0.3596], ["O", 0.0513, 0.3232, 0.5519], ["O", 0.1376, 0.8168, 0.6962], ["O", 0.6972, 0.4238, 0.0097], ["Hf", 0.3614, 0.4863, 0.7866], ["Hf", 0.2342, 0.8279, 0.5447], ["Hf", 0.1567, 0.8705, 0.2441], ["Sc", 0.1707, 0.4715, 0.5255], ["N", 0.8596, 0.6601, 0.0502], ["O", 0.391, 0.514, 0.4357], ["Hf", 0.8371, 0.0282, 0.2272], ["Sc", 0.6901, 0.7265, 0.1172], ["O", 0.5895, 0.5681, 0.2008], ["Hf", 0.4523, 0.0489, 0.6971], ["O", 0.8732, 0.9816, 0.6343], ["Hf", 0.483, 0.9348, 0.4091], ["O", 0.4433, 0.3176, 0.104], ["O", 0.7873, 0.2176, 0.6652], ["Hf", 0.4873, 0.6289, 0.5741], ["Sc", 0.9247, 0.365, 0.6882], ["O", 0.2634, 0.3231, 0.8326], ["Hf", 0.5109, 0.488, 0.0447], ["N", 0.7712, 0.9068, 0.0937], ["O", 0.6033, 0.3282, 0.3682], ["O", 0.5478, 0.205, 0.6012], ["O", 0.6211, 0.8721, 0.5251], ["O", 0.1344, 0.2431, 0.3074], ["O", 0.4898, 0.3711, 0.8847], ["Sc", 0.7969, 0.5565, 0.9004], ["O", 0.2876, 0.2819, 0.5537], ["O", 0.0891, 0.7076, 0.1872], ["O", 0.5388, 0.1413, 0.8433], ["Hf", 0.9984, 0.6639, 0.448], ["Sc", 0.6263, 0.3024, 0.7546], ["Hf", 0.8044, 0.2871, 0.0618], ["N", 0.0903, 0.8588, 0.4217], ["N", 0.9697, 0.5578, 0.6037], ["O", 0.1255, 0.4681, 0.0878], ["Sc", 0.7363, 0.8443, 0.6844], ["O", 0.1953, 0.515, 0.7095], ["O", 0.1205, 0.0856, 0.5442], ["Sc", 0.7732, 0.5654, 0.6019]]}, "run_times": ["r²SCAN and HSE06 on the channel's crystal in our DFT code (4 atoms): 11 s on 16 vCPUs (Intel Xeon).", "melt, quench and vibrations of the glass with PET-MAD, 6 runs (103 atoms): 3,506 to 3,638 s each on 4 vCPUs (AMD EPYC).", "r²SCAN relaxation of the glass in our DFT code, 6 runs (103 atoms): 106 to 465 s each on 16 vCPUs (AMD EPYC, Intel Xeon).", "levels of the glass in our DFT code, once with HSE06 and twice with dielectric-dependent PBE0, 6 runs (103 atoms): 338 to 1,127 s each on 16 vCPUs (AMD EPYC, Intel Xeon).", "melt and quench of the insulator on the channel with PET-MAD, 10 runs (291 atoms): 876 to 4,331 s each on 16 vCPUs (AMD EPYC, Intel Xeon).", "r²SCAN relaxation of the stack in our DFT code, 10 runs (381 atoms): 431 to 1,024 s each on 16 vCPUs (AMD EPYC, Intel Xeon)."]}